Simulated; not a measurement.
{"formula": "ZnVCl4", "space_group": "P2/m", "property": "Bader charges", "method": {"name": "r²SCAN+U+rVV10 (U = 1 eV on V), with Bader's analysis of the density", "program": "our DFT code", "known_error": "In our tests on over 100 crystals, our DFT code's and VASP's mean charges of an element differed by 0.01 e in the median, and by about 0.3 e at most, in perchlorates, where our DFT code's match a calculation with all the electrons."}, "notes": ["A Bader charge is not an oxidation state: in a salt it's usually smaller, and in an alloy it also counts how the atoms share the space.", "Our own script averages the atoms' charges, and gives any maximum of the density on a bond between two like atoms of a non-metal or metalloid to those atoms.", "The remaining notes are on the crystal's structure and ground state.", "In our tests on five chlorides and bromides, the gap in r²SCAN with a U was up to 1.5 eV too narrow.", "r²SCAN+U+rVV10 can choose the wrong magnetic order, or give one to a crystal that really has none."], "structure": {"cell": {"a": 6.224, "b": 3.547, "c": 5.78, "beta": 90.48}, "sites": [["Zn", "1a", 0, 0, 0], ["V", "1e", 0.5, 0.5, 0], ["Cl", "2m", 0.3297, 0, 0.2382], ["Cl", "2n", 0.1638, 0.5, 0.7651]], "relaxed_in": "r²SCAN+U+rVV10 (U = 1 eV on V)", "starting_structure": "a calculated one from the Alexandria database"}, "values": {"mean_charges_e": {"Zn": 1.21, "V": 1.44, "Cl": -0.66}, "mean_basin_volumes_Å3": {"Zn": 10.2, "V": 11.1, "Cl": 26.6}}, "ground_state": {"method": "r²SCAN+U+rVV10", "program": "our DFT code", "energy_above_hull_meV_per_atom": 6, "magnetic_order": "antiferromagnetic"}, "run_times": {"this_property": ["Our DFT code, r²SCAN+U+rVV10 single point with Bader charges (12 atoms, 144 k-points, spin-polarised): 18 s on 16 vCPUs (Intel Xeon)."]}}